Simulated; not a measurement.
{"formula": "W3MoSe2S6", "space_group": "P3m1", "property": "Raman spectrum", "method": {"name": "harmonic modes at Γ, from force constants by displacements in r²SCAN+rVV10, and Born charges and Raman tensors by perturbation theory in r²SCAN, with Placzek's formula for a powder's areas at 532 nm and 300 K, off resonance", "program": "The DFT code, with our own scripts for the modes, their symmetries and their areas", "known_error": "In our tests on 40 insulators, half of 110 measured Raman lines were met within 1.4%, and nine in ten within 7%; the line of largest area was the one that is measured strongest in 8 of 10 crystals (whose spectra we took from memory), and no efficiency was set against a measured one."}, "notes": ["Strongest means of largest area. Widths aren't calculated, and a narrow line may stand taller.", "Only a few kinds of bond are examined in naming a mode's motion, so it may also stretch others.", "Polar modes are given at their transverse frequencies, with only the Raman area that is scattered within about 15 cm⁻¹ of those. Their longitudinal and oblique waves scatter at other frequencies, and are left out of the lines, the total and the shares.", "Stability away from Γ wasn't calculated.", "The values leave out spin–orbit coupling.", "The remaining notes are on the crystal's structure and ground state.", "With spin–orbit coupling a gap in r²SCAN+rVV10 is usually too narrow, so it needn't be nearer the real one than the gap without."], "caution": "Some of these results are doubtful; see the notes after them.", "values": {"lines_allowed_by_symmetry": 22, "strongest_line_cm-1": 255, "strongest_line_percent_of_area": 26, "strongest_line_efficiency_1e-9_per_cm_per_sr": 1200, "total_efficiency_1e-9_per_cm_per_sr": 4600, "lines": [{"frequency_cm-1": 16, "symmetry": "E", "area_percent_of_strongest": null, "kinetic_energy_and_motion": "W 64%, Se 23%"}, {"frequency_cm-1": 19, "symmetry": "E", "area_percent_of_strongest": null, "kinetic_energy_and_motion": "W 51%, S 30%, Mo 18%"}, {"frequency_cm-1": 26, "symmetry": "E", "area_percent_of_strongest": null, "kinetic_energy_and_motion": "Mo 32%, W 32%, S 30%"}, {"frequency_cm-1": 28, "symmetry": "A1", "area_percent_of_strongest": null, "kinetic_energy_and_motion": "W 64%, Se 24%"}, {"frequency_cm-1": 34, "symmetry": "A1", "area_percent_of_strongest": null, "kinetic_energy_and_motion": "W 52%, S 29%, Mo 19%"}, {"frequency_cm-1": 46, "symmetry": "A1", "area_percent_of_strongest": null, "kinetic_energy_and_motion": "W 33%, Mo 32%, S 29%"}, {"frequency_cm-1": 178, "symmetry": "E", "area_percent_of_strongest": "<1", "kinetic_energy_and_motion": "Se 100%"}, {"frequency_cm-1": 253, "symmetry": "E", "area_percent_of_strongest": 13, "kinetic_energy_and_motion": "Se 54%, W 46%"}, {"frequency_cm-1": 255, "symmetry": "A1", "area_percent_of_strongest": 100, "kinetic_energy_and_motion": "Se 100%"}, {"frequency_cm-1": 283, "symmetry": "E", "area_percent_of_strongest": "<1", "kinetic_energy_and_motion": "S 100%; stretches Mo–S"}, {"frequency_cm-1": 293, "symmetry": "E", "area_percent_of_strongest": "<1", "kinetic_energy_and_motion": "S 100%; stretches W–S"}, {"frequency_cm-1": 294, "symmetry": "E", "area_percent_of_strongest": "<1", "kinetic_energy_and_motion": "S 100%; stretches W–S"}, {"frequency_cm-1": 317, "symmetry": "A1", "area_percent_of_strongest": "<1", "kinetic_energy_and_motion": "Se 54%, W 46%"}, {"frequency_cm-1": 351, "symmetry": "E", "area_percent_of_strongest": 15, "kinetic_energy_and_motion": "S 74%, W 26%; stretches W–S"}, {"frequency_cm-1": 351, "symmetry": "E", "area_percent_of_strongest": 92, "kinetic_energy_and_motion": "S 74%, W 26%; stretches W–S"}, {"frequency_cm-1": 379, "symmetry": "E", "area_percent_of_strongest": 59, "kinetic_energy_and_motion": "S 60%, Mo 40%; stretches Mo–S"}, {"frequency_cm-1": 411, "symmetry": "A1", "area_percent_of_strongest": 33, "kinetic_energy_and_motion": "S 100%; stretches Mo–S"}, {"frequency_cm-1": 420, "symmetry": "A1", "area_percent_of_strongest": "<1", "kinetic_energy_and_motion": "S 100%; stretches W–S"}, {"frequency_cm-1": 423, "symmetry": "A1", "area_percent_of_strongest": 76, "kinetic_energy_and_motion": "S 100%; stretches W–S"}, {"frequency_cm-1": 434, "symmetry": "A1", "area_percent_of_strongest": "<1", "kinetic_energy_and_motion": "S 75%, W 25%; stretches W–S"}, {"frequency_cm-1": 436, "symmetry": "A1", "area_percent_of_strongest": "<1", "kinetic_energy_and_motion": "S 75%, W 25%; stretches W–S"}, {"frequency_cm-1": 467, "symmetry": "A1", "area_percent_of_strongest": "<1", "kinetic_energy_and_motion": "S 61%, Mo 39%; stretches Mo–S"}], "optical_modes_by_where_symmetry_allows_them": {"Raman and infrared": "11A1 + 11E"}, "mean_electronic_permittivity": 11.31}, "structure": {"cell": {"a": 3.202, "c": 25.288}, "sites": [["W", "1a", 0, 0, 0], ["W", "1a", 0, 0, 0.4993], ["W", "1b", "1/3", "2/3", 0.7454], ["Mo", "1b", "1/3", "2/3", 0.2539], ["Se", "1b", "1/3", "2/3", 0.0673], ["Se", "1b", "1/3", "2/3", 0.9327], ["S", "1a", 0, 0, 0.1927], ["S", "1a", 0, 0, 0.315], ["S", "1a", 0, 0, 0.684], ["S", "1a", 0, 0, 0.8068], ["S", "1b", "1/3", "2/3", 0.438], ["S", "1b", "1/3", "2/3", 0.5607]], "relaxed_in": "r²SCAN+rVV10", "starting_structure": "a calculated one from the Alexandria database"}, "ground_state": {"method": "r²SCAN+rVV10", "program": "dft", "energy_above_hull_meV_per_atom": 26, "magnetic_order": "none"}, "notes_on_the_results": {"notes": ["Its lines under 50 cm⁻¹ aren't counted among the strongest, in the shares or in the efficiencies. They lie close to the laser's own line, and their areas go nearly as the inverse square of an unsure frequency. As calculated, and in percent of the strongest line above 50 cm⁻¹, those areas are under 1 at 16, under 1 at 19, 20 at 26, under 1 at 28, under 1 at 34 and under 1 at 46 cm⁻¹.", "The line at 351 cm⁻¹ is 92% as strong as the strongest, so a small error could make them change places.", "In the vibration at 255 cm⁻¹, with the largest move of an atom taken as 0.1 Å, the first-order changes of length include +0.07 Å for W–Se (2.51 Å long).", "For the three strongest lines above 50 cm⁻¹, the sites with at least 15% of the kinetic energy are: Se1 (50%) and Se2 (50%) in the A1 line at 255 cm⁻¹; S6 (28%), S5 (27%) and W2 (19%) in the E line at 351 cm⁻¹; S5 (31%), S4 (26%), S6 (25%) and S3 (17%) in the A1 line at 423 cm⁻¹. An element's sites are numbered in the structure's order.", "With a least direct gap of only 0.81 eV in r²SCAN+rVV10, the Raman strengths are rough, and in our test a gap of 1.2 eV gave ZnO the wrong strongest line. They grow fast as a gap narrows, so any error in the gap shows in them, and a laser of 2.33 eV that is near the real gap, or above it, gives other strengths, by resonance.", "The lowest frequency is too near zero to tell whether the crystal would distort, since for such a vibration a real one under 20 cm⁻¹ can't be told from an imaginary one.", "The remaining notes are on the crystal's structure and ground state.", "At its size, the gap in r²SCAN+rVV10 is typically 20 to 40% too narrow, by our tests, and can be under half the real one."]}, "run_times": {"this_property": ["r²SCAN+rVV10 finite-difference Γ-point phonons with their ground state (12 atoms, 144 k-points): 2.2 min on 16 vCPUs (Intel Xeon).", "r²SCAN DFPT permittivity and Born charges with their ground state (12 atoms, 144 k-points, further k-points of its own for the field's response): 23 s on 16 vCPUs (AMD EPYC).", "r²SCAN DFPT Raman tensors and χ⁽²⁾ with their ground state (12 atoms, 49 k-points, 450-point k-mesh for the density and further k-points of its own for the field's response): 7.5 min on 16 vCPUs (Intel Xeon).", "Together these used 2.7 vCPU-hours."]}}